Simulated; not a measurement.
{"molecule": "Mo(CO)4(PF3)", "what": "The cross section and rate for the ionisation of tetracarbonyl(trifluorophosphine)molybdenum by electrons, with its polarisability, in the gas", "formula": "C4F3MoO4P", "ligands": {"CO": "carbonyl", "PF3": "trifluorophosphine"}, "about": "Each species is calculated as one molecule in vacuum, in its lowest form found. Molecules are chosen to fill series, and some have never been made.", "series": ["The ions of M(CO)4(PF3), in the gas", "The ions of Mo(CO)4L (L neutral), in the gas", "The ions of Mo(CO)ₙ(PF3), in the gas", "The ions of Mo(CO)₅₋ₙ(PF3)ₙ, in the gas"], "method": {"structure": "The lowest form found of the neutral, a singlet, from starts that the learned potential OrbMol-v2 proposed. It was relaxed in ωB97X-D3(BJ), in PySCF.", "cross_section": "The binary-encounter-Bethe (BEB) model of Kim and Rudd (Phys. Rev. A 50, 3954), a formula with no fitted constant, on the binding and kinetic energies of Hartree–Fock orbitals from PySCF 2.15.1. Those are in def2-TZVP. The level with the largest share (94%) of the orbital that ωB97X-D3(BJ)'s ion lacks is moved to ωB97M-V's vertical ionisation energy, as is any that lies above that, and the others keep Hartree–Fock's energies, which are often too deep. The rates depend strongly on those levels, so they're rougher than the peak. It's the total over all the ions that a collision gives, but leaves out excitation followed by autoionisation. Orbitals of like energies are listed together. Atoms beyond Ne have that basis uncontracted, and SBKJC core potentials, after Huo and Kim (Chem. Phys. Lett. 319, 576). Ionisation from those cores is left out.", "on_G₀W₀'s_levels": "The same sum, on ωB97X-D3(BJ)'s orbitals in that basis, with their binding energies from PySCF's G₀W₀ (density-fitted, by analytic continuation), and with no level moved. Each estimates a band of the photoelectron spectrum, without spin–orbit coupling, though beyond about 20 eV a real band often breaks up into satellites. Levels that DFT puts deeper than 40 eV only keep DFT's energies, and are marked so. A level's make-up is Löwdin's, in the free atoms' orbitals.", "dipole_and_polarisability": "ωB97M-V without its VV10 term, in PySCF, with all electrons in x2c-TZVPPall and diffuse functions. The polarisability is the electronic part alone, from the dipole in small static fields."}, "checks_against_measurements": ["On 1 measured peak cross section of a transition metal's compound, BEB on Hartree–Fock's levels is off by 0.30 Å² (2.0%), but that is too few to judge. BEB on G₀W₀'s levels is off by 9.7%.", "The rates, and the cross sections away from the peak, aren't checked.", "On 23 measured first photoelectron bands of transition metals' compounds (mostly closed shells), G₀W₀ is off by a mean of 0.25 eV (2.6%) and at most 0.7 eV, which passes the limit of 5% that was set beforehand. Their deeper levels aren't checked.", "On 16 measured polarisabilities (of hydrides, halides, three metallocenes and OsO4), ωB97M-V is off by a mean of 0.31 Å³ (3.6%), which passes the limit of 6% that was set beforehand, as do its trends. It had no case like this one, so this counts as unchecked."], "vertical_ionisation_energy_eV": {"ωB97M-V": 8.35, "PBE0-D3(BJ)": 8.64, "r²SCAN-D4": 8.73, "B2GP-PLYP-D3(BJ)": 8.74}, "Hartree–Fock_orbitals_[binding_eV,kinetic_eV,electrons]": [[9.0, 45.1, 2, "moved to the ionisation energy"], [9.2, 43.8, 4], [14.0, 46.4, 2], [16.2, 52.1, 2], [16.9, 52.4, 6], [17.7, 52.2, 10], [18.0, 50.9, 4], [18.5, 90.7, 2], [18.8, 54.9, 2], [18.9, 84.7, 4], [20.1, 81.5, 4], [21.4, 68.5, 4], [22.0, 72.5, 8], [22.6, 62.6, 2], [25.5, 62.6, 2], [40.3, 76.8, 2], [41.4, 77.7, 6], [44.9, 104.7, 4], [46.4, 92.7, 2], [50.2, 49.0, 6], [81.3, 32.5, 2], [309.8, 436.2, 8], [562.1, 794.4, 8], [717.1, 1013.4, 6]], "BEB_cross_section_Å²": {"10 eV": 0.486, "12 eV": 1.35, "15 eV": 2.52, "20 eV": 4.95, "30 eV": 10.9, "50 eV": 17.0, "70 eV": 19.2, "100 eV": 19.9, "200 eV": 17.3, "500 eV": 10.9, "1000 eV": 6.84}, "its_peak": {"eV": 96, "Å²": 19.9}, "BEB_rate_coefficient_for_Maxwellian_electrons_m³_per_s": {"kT = 2 eV": {"value": 6.2e-16, "with_the_methods'_highest_and_lowest_ionisation_energies": [5.6e-16, 6.2e-16]}, "kT = 3 eV": {"value": 3.9e-15, "with_the_methods'_highest_and_lowest_ionisation_energies": [3.6e-15, 3.9e-15]}, "kT = 5 eV": {"value": 2.2e-14, "with_the_methods'_highest_and_lowest_ionisation_energies": [2.1e-14, 2.2e-14]}, "kT = 10 eV": {"value": 1.1e-13, "with_the_methods'_highest_and_lowest_ionisation_energies": [1.1e-13, 1.1e-13]}}, "on_G₀W₀'s_levels": {"G₀W₀_levels_[binding_eV,kinetic_eV,electrons,make-up]": [[8.4, 47.6, 4, "68% Mo 4d"], [8.5, 46.4, 2, "66% Mo 4d"], [12.5, 53.5, 2, "30% F 2p, 21% P 3s"], [14.0, 53.7, 2, "39% C 2s, 27% C 2p"], [14.6, 54.6, 2, "30% O 2p, 21% C 2p"], [15.2, 56.7, 4, "40% O 2p, 22% C 2p"], [15.4, 66.2, 2, "43% O 2p, 33% F 2p"], [15.6, 80.9, 2, "69% F 2p"], [16.1, 54.2, 14, "56% O 2p, 28% C 2p"], [16.1, 81.0, 4, "73% F 2p"], [17.4, 80.9, 4, "96% F 2p"], [18.4, 65.1, 2, "54% F 2p"], [18.5, 67.2, 2, "37% O 2p"], [19.1, 70.5, 4, "49% O 2p"], [19.3, 59.8, 2, "33% O 2p, 25% C 2s"], [19.3, 74.9, 4, "72% F 2p"], [22.5, 62.4, 2, "56% F 2p, 24% P 3s"], [33.9, 78.0, 2, "57% O 2s"], [34.9, 78.9, 6, "58% O 2s"], [38.3, 105.4, 4, "88% F 2s"], [39.8, 90.2, 2, "75% F 2s"], [44.9, 49.2, 6, "96% Mo 4p", "DFT's"], [71.8, 32.9, 2, "93% Mo 4s", "DFT's"], [283.2, 435.4, 8, "99% C 1s", "DFT's"], [525.4, 793.7, 8, "100% O 1s", "DFT's"], [675.2, 1012.8, 6, "100% F 1s", "DFT's"]], "BEB_cross_section_Å²": {"10 eV": 0.737, "12 eV": 1.66, "15 eV": 3.02, "20 eV": 6.91, "30 eV": 14.1, "50 eV": 20.8, "70 eV": 23.2, "100 eV": 23.7, "200 eV": 20.2, "500 eV": 12.7, "1000 eV": 7.88}, "its_peak": {"eV": 92, "Å²": 23.7}, "BEB_rate_coefficient_for_Maxwellian_electrons_m³_per_s": {"kT = 2 eV": 8.3e-16, "kT = 3 eV": 5.1e-15, "kT = 5 eV": 2.9e-14, "kT = 10 eV": 1.5e-13}, "agreement": "Its first level, at 8.33 eV, is within 1% of ωB97M-V's vertical ionisation energy without its spin–orbit shift. Its peak is 19% above that on Hartree–Fock's levels, and its rate at kT = 3 eV is 32% above theirs."}, "in_ωB97M-V": {"dipole_moment_D": 2.82, "mean_polarisability_Å³": 19.8}, "atoms_in_ωB97X-D3(BJ)_Å": "Mo 0.000 0.000 0.000; C -0.109 2.056 0.052; O -0.257 3.185 0.096; C 0.304 -0.058 2.032; O 0.412 -0.107 3.166; C -1.910 -0.056 0.305; O -3.048 -0.088 0.486; C -0.348 0.011 -2.026; O -0.603 0.003 -3.138; F 1.195 -3.220 -0.203; P -0.087 -2.331 -0.020; F -0.666 -3.056 1.239; F -0.982 -3.031 -1.097", "run_times": ["ωB97X-D3(BJ) relaxations of a neutral species, with its vibrations, and its single points in four functionals and with spin–orbit coupling, and its ions at that structure, its Hartree–Fock orbitals and its dipole in small fields, in PySCF (13 atoms): 1,469 s on 16 vCPUs (AMD EPYC).", "ωB97X-D3(BJ) single points of a neutral and its cation, with the neutral's Hartree–Fock orbitals and G0W0 levels, in PySCF (13 atoms): 435 s on 16 vCPUs (AMD EPYC)."]}